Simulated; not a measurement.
{"formula": "La2PtGa2", "space_group": "C2/m", "property": "relaxed structure and formation energy", "method": {"name": "r²SCAN", "program": "dft", "known_error": "On alloys and other crystals with few anions or none in our tests, it missed measured formation enthalpies by 0.05 eV per atom and volumes by 1.5% on average. Its competing phases and elements may have used any of our builds. Put on one zero, their energies agreed within 0.13 meV per atom in nine of ten, but about one magnetic run in fifty ended in another state."}, "notes": ["DFT took every step of the relaxation. No distortion of lower symmetry was looked for, except any that an order of spins or orbitals brings, so the crystal may be unstable against one.", "The values with spin–orbit coupling rest on a further run, with no atom moved. All the others leave it out.", "The hull is built from a list of measured and predicted phases of these elements, in the same method. Most of those were relaxed by a learned potential and then loosely by DFT, which in a few left the potential's cell as it was.", "In our tests the cohesive energies of 22 transition metals missed by 0.4 eV per atom on average, and a compound carries its elements' errors in proportion.", "The states at the Fermi level are averaged over about 0.1 eV.", "A label such as La1 counts that element's sites, in the structure's order.", "The formation energy is relative to double hcp La, fcc Pt and α-Ga.", "Our list of phases has no other structure of this formula, so none was compared."], "caution": "Some of these results are doubtful; see the notes after them.", "structure": {"cell": {"a": 11.251, "b": 4.414, "c": 11.727, "beta": 120.44}, "sites": [["La", "4i", 0.0594, 0, 0.3514], ["La", "4i", 0.2037, 0, 0.115], ["Pt", "4i", 0.2532, 0, 0.6824], ["Ga", "4i", 0.3759, 0, 0.4219], ["Ga", "4i", 0.4919, 0, 0.1096]], "relaxed_in": "r²SCAN", "before_relaxation": {"source": "a calculated one from the Alexandria database", "space_group": "C2/m", "cell": {"a": 10.882, "b": 4.54, "c": 11.156, "beta": 117.35}, "sites": [["La", "4i", 0.0161, 0, 0.3332], ["La", "4i", 0.1949, 0, 0.122], ["Pt", "4i", 0.2709, 0, 0.663], ["Ga", "4i", 0.3518, 0, 0.4463], ["Ga", "4i", 0.483, 0, 0.11]]}}, "values": {"formation_energy_eV_per_atom": -0.923, "energy_above_hull_meV_per_atom": 78, "cohesive_energy_eV_per_atom": 4.77, "band_gap_eV": 0.0, "states_at_fermi_level_per_eV_per_atom": 0.72, "unenhanced_sommerfeld_coefficient_mJ_per_K2_per_mol_of_atoms": 1.69, "density_g_per_cm3": 8.1, "volume_Å3_per_atom": 25.1, "magnetic_order": "none", "formation_energy_with_spin_orbit_eV_per_atom": -0.917, "band_gap_with_spin_orbit_eV": 0.0, "states_at_fermi_level_with_spin_orbit_per_eV_per_atom": 0.73, "dimensions_of_bonding": 3, "is_polar": false, "nearest_neighbours_Å": {"Ga–Ga": 2.44, "Pt–Ga": 2.58, "La–Pt": 3.1}, "neighbours": {"La1": "4 Pt (2 at 3.21, 1 at 3.33 and 1 at 3.35 Å), 7 Ga at 3.22 to 3.40 Å and 1 La at 3.86 Å", "La2": "2 Pt at 3.10 Å, 6 Ga (1 at 3.11, 2 at 3.22 and 3 at 3.28 Å) and 4 La (1 at 3.86, 1 at 3.97 and 2 at 4.01 Å)", "Pt": "3 Ga (2 at 2.58 and 1 at 2.66 Å) and 6 La at 3.10 to 3.35 Å", "Ga1": "1 Ga at 2.44 Å, 2 Pt at 2.58 Å and 6 La at 3.11 to 3.40 Å", "Ga2": "1 Pt at 2.66 Å, 1 Ga at 2.67 Å (Pt–Ga–Ga 108°) and 7 La (2 at 3.22, 3 at 3.28 and 2 at 3.36 Å)"}, "lowest_mixture_of_other_formulas": [{"formula": "LaGa2", "space_group": "P6/mmm", "share_of_atoms": 0.6, "formation_energy_eV_per_atom": -0.819, "structure_is_from": "the Materials Project"}, {"formula": "LaPt", "space_group": "Cmcm", "share_of_atoms": 0.4, "formation_energy_eV_per_atom": -1.273, "structure_is_from": "the Materials Project"}], "energy_above_that_mixture_meV_per_atom": 78}, "notes_on_the_results": {"notes": ["The crystal's relaxation moved far from the starting structure.", "Started from a learned potential's guess instead, DFT relaxes the crystal into another form, which isn't clearly lower.", "No lower state came from starting with parallel or opposed spins."]}, "run_times": {"relaxation_and_ground_state": ["The learned potential PET-MAD, first guess at the structure, which DFT may not use (10 atoms): 15 s on 4 vCPUs (AMD EPYC).", "r²SCAN single point, 6 runs (10 atoms): from 13 s (128 k-points, light settings) to 22 s (50 k-points, spin-polarised) on 4 vCPUs (AMD EPYC), summing to 1.8 min.", "r²SCAN single point, 18 runs: from 9 s to 36 s (both of those: 10 atoms, 128 k-points, spin-polarised, light settings) on 16 vCPUs (AMD EPYC), summing to 5.2 min.", "r²SCAN relaxation, 4 runs (10 atoms): from 9 s (64 k-points, 4 steps) to 34 s (192 k-points, 12 steps) on 16 vCPUs (AMD EPYC), summing to 87 s.", "r²SCAN single point with band energies (10 atoms, 200 k-points, bands at 278 k-points): 22 s on 16 vCPUs (AMD EPYC).", "r²SCAN single point with density of states (10 atoms, 100 k-points, 800-point k-mesh for the density of states): 17 s on 16 vCPUs (AMD EPYC).", "r²SCAN+SOC single point with density of states (10 atoms, 100 k-points, 800-point k-mesh for the density of states): 62 s on 16 vCPUs (AMD EPYC).", "Together these used 2.4 vCPU-hours."]}}